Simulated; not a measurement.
{"formula": "Ag2SnF6", "space_group": "P2_1/c", "property": "orbital make-up of the electronic states", "method": {"name": "r²SCAN, with Löwdin's projections of the states", "program": "our DFT code", "known_error": "In our tests on 61 crystals, our DFT code and VASP agreed within 0.05 eV on a centre and 1 point on a share nine times in ten, but another choice of orbitals often changes a share by 10 to 60% of itself, and typically moves a centre by 0.1 eV, or by 0.3 for an early metal's d and 0.7 for a metal's p."}, "notes": ["Our DFT code projects the states on free atoms' orbitals, made orthogonal by Löwdin's method, and our own script averages over energy, so counts and shares are approximate.", "A shell's centre is the mean energy of the middle 80% of its filled states, over all its element's atoms, and its marks are the means around their 10% and 90% points. Its count includes its share of the bonds, so a formally empty shell has one too.", "What a shell has below the lowest energy that is counted, as in the 2s bands of N, O and F, is left out, so its count can be short.", "Energies are from the valence-band top, and states are counted down to −12 eV, or −17 for Sn 5s. A shell may have gaps between its marks, so its centre is a mean and needn't be a level. Weight in a distant band can pull a mark far out, and the centre too.", "The shares of the highest filled and the lowest empty state are means over any states that are degenerate with them. Those within 0.3 eV can differ, since a flatter band nearby can outweigh that state.", "These states are calculated without spin–orbit coupling, which would split Sn 5p.", "The remaining notes are on the crystal's structure and ground state.", "r²SCAN puts Cu's and Ag's filled d levels too high, so such a compound's gap is typically 1 to 2 eV too narrow, and can close."], "caution": "Some of these results are doubtful; see the notes after them.", "structure": {"cell": {"a": 5.935, "b": 5.987, "c": 9.615, "beta": 119.24}, "sites": [["Ag", "4e", 0.3228, 0.0716, 0.7737], ["Sn", "2a", 0, 0, 0], ["F", "4e", 0.0396, 0.0976, 0.2067], ["F", "4e", 0.2439, 0.7498, 0.6053], ["F", "4e", 0.3043, 0.1837, 0.0414]], "relaxed_in": "r²SCAN", "starting_structure": "a calculated one from the Alexandria database"}, "values": {"filled_shells": {"Ag 4d": {"electrons_per_atom": 10.0, "centre_eV": -0.65, "lower_mark_eV": -2.0, "upper_mark_eV": -0.2}, "Sn 5s": {"electrons_per_atom": 0.5, "centre_eV": -7.72, "lower_mark_eV": -7.8, "upper_mark_eV": -7.6}, "Sn 5p": {"electrons_per_atom": 0.7, "centre_eV": -5.48, "lower_mark_eV": -5.7, "upper_mark_eV": -3.7}, "F 2p": {"electrons_per_atom": 5.6, "centre_eV": -4.07, "lower_mark_eV": -5.8, "upper_mark_eV": -2.9}}, "shares_within_0.3_eV_of_the_valence_band_top_percent": {"Ag 4d": 84, "F 2p": 15, "the rest": 1}, "shares_within_0.3_eV_of_the_conduction_band_bottom_percent": {"Sn 5s": 16, "F 2p": 8, "Sn 5p": 1, "the rest": 75}, "shares_of_the_highest_filled_state_percent": {"Ag 4d": 80, "F 2p": 20, "the rest": 1}, "shares_of_the_lowest_empty_state_percent": {"Sn 5s": 16, "F 2p": 6, "the rest": 78}}, "ground_state": {"method": "r²SCAN", "program": "our DFT code", "energy_above_hull_meV_per_atom": 23, "magnetic_order": "none"}, "notes_on_the_results": {"notes": ["The rest of the states lies in shells that aren't named, such as most elements' outer s, or in no orbital, as between the atoms. At the conduction-band bottom it is so large that the named shells are a poor description. Most metals' empty p shells aren't projected on, so their neighbours' counts and shares take in part of that weight.", "The remaining notes are on the crystal's structure and ground state.", "The crystal lies 23 meV per atom above another structure of this formula, one from our own calculations in space group C2/m."]}, "run_times": {"this_property": ["Our DFT code, r²SCAN single point with density of states (18 atoms, 75 k-points, 700-point k-mesh for the density of states): 32 s on 16 vCPUs (AMD EPYC)."]}}